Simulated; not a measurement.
{"formula": "Fe3CoSi4", "space_group": "R3", "property": "surface energy and work function", "of": {"face": "(1 1 -2 0)", "terminations": ["Si, with FeSi at 0.56 Å beneath it as cut", "Si, with CoSi at 0.58 Å beneath it as cut"]}, "method": {"name": "r²SCAN on a slab", "program": "dft", "known_error": "In our r²SCAN tests on four faces of Fe and Ni, work functions were 0.25 to 1.0 eV too low, and Fe's mean surface energy matched measurement; other magnets' are untested."}, "notes": ["The surface stress is rough: in our test on one face of a metal, it went from 0.8 to 1.9 N/m with the mesh and the thickness.", "The moments are sizes, for each element's outermost atoms, however deep those lie. Each is within a sphere whose radius is about 0.4 of its atom's shortest bond, so a change in that bond at the face changes the value by that alone.", "The cut breaks 29.0 Fe–Si (2.27 to 2.47 Å), 7.2 Co–Si (2.31 to 2.45 Å), 7.2 Fe–Co (2.71 to 2.72 Å) and 7.2 Fe–Fe (2.70 Å) bonds per nm², for the two new faces together.", "The slab's two sides differ, so its energy and stress are their means, and any pair of numbers is in the order of the terminations.", "The slab is bare and stoichiometric. A learned potential (PET-OMat) chose its cut and starting positions, from which r²SCAN relaxed it, with its middle held. A reconstruction may have been missed, and no other thickness was tried.", "The remaining notes are on the crystal's structure and ground state.", "r²SCAN can give a metal moments that are too large, or that the real one lacks, and can choose the wrong order."], "caution": "Some of these results are doubtful; see the notes after them.", "structure": {"cell": {"a": 6.25, "c": 7.657}, "sites": [["Fe", "9b", 0.0186, 0.7603, 0], ["Co", "3a", 0, 0, 0.5208], ["Si", "3a", 0, 0, 0.2261], ["Si", "9b", 0.1032, 0.3931, 0.4307]], "relaxed_in": "r²SCAN", "starting_structure": "a calculated one from the Open Quantum Materials Database", "slab": {"atoms": 32, "thickness_A": 12.5, "surface_cell": {"a": 4.42, "b": 6.25, "gamma": 90.0}}}, "values": {"mean_surface_energy_J_per_m2": 2.18, "work_function_eV": [5.03, 5.01], "mean_tensile_surface_stress_averaged_over_directions_N_per_m": 1.8, "outer_atoms_move_out_from_slab_middle_A": [{"Si": 0.03}, {"Si": 0.0}], "moment_within_spheres_of_topmost_atoms_μB": [{"Fe": 1.84, "Co": 0.13}, {"Fe": 2.11, "Co": 0.43}], "their_moment_within_spheres_in_the_crystal_μB": [{"Fe": 1.14, "Co": 0.32}, {"Fe": 1.14, "Co": 0.32}]}, "ground_state": {"method": "r²SCAN", "program": "dft", "energy_above_hull_meV_per_atom": 0, "magnetic_order": "ferromagnetic"}, "notes_on_the_results": {"notes": ["The slab was started in the crystal's magnetic order, and no other was tried, but the spins of some Co atoms near a face turned over."]}, "run_times": {"this_property": ["The learned potential PET-OMat, first guess at the structure, which DFT may not use (8 atoms): 11 s on 4 vCPUs (AMD EPYC).", "The learned potential PET-OMat, screening and relaxations of candidate slabs, 3 runs (at most 96 atoms): from 65 s (1 face) to 4.0 min (12 faces) on 16 vCPUs (AMD EPYC), summing to 6.4 min.", "r²SCAN relaxation in a fixed cell, 5 runs (spin-polarised, cell with vacuum): from 1.9 min (24 atoms, 81 k-points, 6 steps) to 7.1 min (32 atoms, 54 k-points, 14 steps) on 16 vCPUs (AMD EPYC), summing to 20 min.", "r²SCAN single point, 9 runs (spin-polarised): from 69 s (8 atoms, 2,457 k-points) to 6.5 min (64 atoms, 65 k-points, cell with vacuum) on 16 vCPUs (AMD EPYC), summing to 25 min.", "Together these used 14 vCPU-hours.", "These runs were for 5 cuts of its faces together."]}}